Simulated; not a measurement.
{"formula": "LiNbO3", "space_group": "R3c", "property": "a dopant's or impurity's charge states, levels and formation energy", "of": {"defect": "Sc on Li's site"}, "series": ["Guests on Li's site in LiNbO3 (R3c)", "Sc on Li's site in different crystals"], "results": {"r²SCAN": {"method": {"name": "r²SCAN supercell at one k-point, searched from several starting structures in PBEsol, corrected for its size, and set against HSE06's band edges, with the energies of the states that are stable or nearly so from a larger supercell of 190 atoms", "program": "VASP 6.6.1 for the supercells and the alignment of the band edges, and our DFT code for the host's permittivities, gap in HSE06 and competing phases, with our own scripts for the search, the relaxations and the size correction", "known_error": "As it's run here, against 16 measured levels of s and p elements on a site (12 in Si or Ge), this method was 0.09 eV off on average, or 7% of the gap (34% at worst), where guessing mid-gap is 31% off. That passed our mark. It gave no value for 2 more. The tests of the method as it's run here weren't blind: the calculation, and our rules for which values count, were refined after results on those cases had been seen, though nothing was fitted to them. Formation energies were checked only for 8 interstitial 3d metals in Si, and were 0.43 eV (16%) from measured ones on average, and mostly too low.", "formation_energies": "They are VASP's, all lowered by 0.19 eV, which is our DFT code's difference from it on single points at a charge of +2, each with its own elements. That is because VASP's PAW files here are lighter."}, "values": {"host_band_gap_in_HSE06_eV": 5.03, "stable_charges": [2, 1], "further_charges_may_be_stable": true, "transition_levels": [{"charges": "+2/+1", "above_valence_band_eV": null, "below_conduction_band_eV": null}], "formation_energy_with_fermi_level_at_valence_band_top_eV": {"+2": -7.41, "+1": null}, "formation_energy_with_fermi_level_in_mid_gap_eV": -2.38, "growth_for_these_energies": {"favours_the_defect": "most", "chemical_potentials_from_elements_at_0_K_eV": {"Sc": -4.38, "Li": -1.75}, "in_equilibrium_with": ["solid LiNbO₂ from the Materials Project", "solid ScNbO₄ from the Materials Project"]}, "unpaired_electrons": {"+2": 0, "+1": 1}}, "bader_charges": {"method": "Bader's partition of r²SCAN's density in our DFT code, on VASP's structures and spins, in units of e. They are usually much smaller than formal charges.", "by_the_cell's_charge": {"+2": {"guest": 2.11, "atom_that_it_replaces": 0.91, "nearest_neighbours": [{"element": "O", "count": 6, "mean_charge": -1.29, "in_the_perfect_crystal": -1.26}]}}}, "second_code": {"method": "Our DFT code repeated the stable states in r²SCAN as single points on VASP's structures and spins, with its own PAW files and its own energies of the elements. It then searched each for a lower electronic state, with the spin free and the atoms held. The structures, the band edges, any change in a larger supercell and any hydrogen-like estimate are taken from the first calculation, so those aren't checked. For a localised carrier only the closed shell at its structure was repeated, since its energy is taken from that.", "formation_energy_from_the_elements_in_mid_gap": {"VASP_eV": -4.82, "dft_eV": -5.01, "difference_as_percent": -3.9}, "search_by_charge": {"+2": "It found no state more than 0.05 eV lower."}}}, "HSE06": {"method": {"name": "HSE06 supercell at one k-point, with the atoms relaxed from where r²SCAN left them after a search in PBEsol, and corrected for its size, with r²SCAN's changes of energy in a larger supercell of 190 atoms", "program": "Our DFT code, after the semilocal runs in VASP 6.6.1, with our own scripts for the search, the relaxations and the size correction", "known_error": "As it's run here, against 18 measured levels of s and p elements on a site (13 in Si or Ge), this method was 0.08 eV off on average, or 9% of the gap (36% at worst), and mostly too high, where guessing mid-gap is 32% off. That passed our mark. The tests of the method as it's run here weren't blind: the calculation, and our rules for which values count, were refined after results on those cases had been seen, though nothing was fitted to them."}, "values": {"host_band_gap_eV": 5.13, "stable_charges": [2, 1, 0], "further_charges_may_be_stable": true, "transition_levels": [{"charges": "+2/+1", "above_valence_band_eV": 4.52, "below_conduction_band_eV": 0.61}, {"charges": "+1/0", "above_valence_band_eV": null, "below_conduction_band_eV": null}], "capture_of_a_carrier": {"charge_before": 1, "captures": "hole", "zero_phonon_line_eV": 4.52, "relaxation_energy_eV": 0.54, "mean_phonon_energy_meV": 78, "huang_rhys_factor": 6.9, "classical_barrier_to_nonradiative_capture_eV": 7.38, "emission_peak_if_radiative_eV": 3.98, "emission_width_at_300_K_eV": 0.51}}}, "DD-RSH-CAM": {"method": {"name": "DD-RSH-CAM supercell at one k-point, with the atoms relaxed from where r²SCAN left them after a search in PBEsol, and corrected for its size, with r²SCAN's changes of energy in a larger supercell of 190 atoms", "program": "Our DFT code, after the semilocal runs in VASP 6.6.1, with our own scripts for the search, the relaxations and the size correction", "known_error": "As it's run here, against 16 measured levels of s and p elements on a site (13 in Si or Ge), this method was 0.10 eV off on average, or 10% of the gap (42% at worst), and mostly too high, where guessing mid-gap is 31% off. That passed our mark. It gave no value for 2 more. The tests of the method as it's run here weren't blind: the calculation, and our rules for which values count, were refined after results on those cases had been seen, though nothing was fitted to them."}, "values": {"host_band_gap_eV": 6.19, "stable_charges": [2, 1, 0], "further_charges_may_be_stable": true, "transition_levels": [{"charges": "+2/+1", "above_valence_band_eV": 5.15, "below_conduction_band_eV": 1.04}, {"charges": "+1/0", "above_valence_band_eV": null, "below_conduction_band_eV": null}], "capture_of_a_carrier": {"charge_before": 1, "captures": "hole", "zero_phonon_line_eV": 5.15, "relaxation_energy_eV": 0.84, "mean_phonon_energy_meV": 95, "huang_rhys_factor": 8.9, "classical_barrier_to_nonradiative_capture_eV": 5.54, "emission_peak_if_radiative_eV": 4.31, "emission_width_at_300_K_eV": 0.68}}}}, "agreement": "The functionals r²SCAN, HSE06 and DD-RSH-CAM agree that this defect can turn positive (a donor level), but not on its charges: in r²SCAN it is stable at a charge of +2 and +1; in HSE06 and DD-RSH-CAM at +2, +1 and 0. A level counts here however deep it is, and needn't dope the crystal. In r²SCAN a state at a disputed charge isn't counted, so that difference may not be real. Further charges may be stable in each. The one level that can be compared is (+2/+1): HSE06 and DD-RSH-CAM put it 88% and 83% of the way up their gaps, and differ by 5% of the gap. Levels that aren't settled in r²SCAN, HSE06 and DD-RSH-CAM are left out of this comparison, and may differ more. These results aren't independent: the hybrids start from r²SCAN's structures and spins, or from each other's, and try no other charge, and r²SCAN takes HSE06's band edges.", "formation_energy_from_the_elements_in_mid_gap": {"about": "The guest comes from its element at 0 K, and any atom that it replaces returns to its own, so no compound limits their chemical potentials. The Fermi level is in the middle of HSE06's gap, and each method has its own lowest charge there. The elements have r²SCAN's structures and magnetic orders in each method, but for weak moments and moves worth under 0.05 eV, and any change that r²SCAN found in a larger supercell is added in each. Unless it's noted otherwise, the r²SCAN and rev-vdW-DF2 values are VASP's, shifted by our DFT code's difference from it on single points in r²SCAN. The HSE06 value comes from the same code and supercells as its levels, with no dispersion forces. The rev-vdW-DF2 value comes from single points in VASP on r²SCAN's structures and spins, at each charge within 0.5 eV of the lowest in r²SCAN. HSE06's and rev-vdW-DF2's formation energies haven't been checked against measurements. HSE06's value rests on elemental Sc, and a hybrid is poorly suited to a metal with partly filled d bands.", "r²SCAN": {"program": "VASP, shifted towards our DFT code", "charge": 2, "energy_eV": -5.01}, "HSE06": {"program": "our DFT code", "charge": 2, "energy_eV": -5.08, "by_charge_with_fermi_level_at_valence_band_top_eV": {"+2": -10.21, "+1": -5.69}}, "rev-vdW-DF2": {"program": "VASP, shifted towards our DFT code", "charge": 2, "energy_eV": -4.64}, "agreement": {"on_the_sign": "they agree", "spread_eV": 0.44, "spread_as_percent_of_the_mean_size": 9}}, "explaining_quantities": {"about": "These are for the first supercell, and the charges that came out stable, except those whose energy is only an estimate. Each functional relaxes from the last one's structure, and stops once it's predicted to gain under 8 meV more (16 in r²SCAN, after its first step), so distances may be a few hundredths of an Å off its own minimum, or still the last one's. One k-point can split bonds that should be equal, by as much as 6% for a soft centre in a narrow gap, and so a splitting of that size doesn't show a real distortion. A guest's move off its site may be false too. Orbitals are Kohn–Sham ones at the supercell's one k-point, which misses the band edges, and count from that functional's own valence-band top with no correction for the cell's charge, so they aren't transition levels. The nearest atoms needn't all be bonded.", "host_band_edges_on_r²SCAN's_structure_with_the_mean_potentials_aligned": {"r²SCAN": {"valence_band_top_eV": 0.0, "conduction_band_bottom_eV": 3.94}, "HSE06": {"valence_band_top_eV": -0.71, "conduction_band_bottom_eV": 4.32}}, "host_static_permittivity_in_r²SCAN_principal_values": [24.3, 39.6, 39.6], "r²SCAN": {"moments_and_shares": "within VASP's atomic spheres", "nearest_atoms_of_the_replaced_atom_Å": {"O": [2.03, 2.03, 2.03, 2.23, 2.23, 2.23]}, "by_charge": {"+2": {"nearest_atoms_Å": {"O": [2.05, 2.05, 2.05, 2.16, 2.17, 2.17]}, "guest_off_its_site_Å": 0.04, "largest_move_of_a_host_atom_Å": 0.12, "the_cell's_moment_μB": 0, "highest_filled_orbital": {"eV": -0.1, "percent_on_the_guest": 0}, "lowest_empty_orbital": {"eV": 3.77, "percent_on_the_guest": 1}}, "+1": {"is_settled": false, "nearest_atoms_Å": {"O": [2.03, 2.05, 2.06, 2.15, 2.15, 2.18]}, "guest_off_its_site_Å": 0.03, "largest_move_of_a_host_atom_Å": 0.16, "percent_of_the_trapped_carrier_on_the_guest": 0}}}, "HSE06": {"moments_and_shares": "Hirshfeld's and Voronoi's, in our DFT code", "nearest_atoms_of_the_replaced_atom_Å": {"O": [2.06, 2.06, 2.06, 2.24, 2.25, 2.25]}, "by_charge": {"+2": {"nearest_atoms_Å": {"O": [2.06, 2.06, 2.07, 2.16, 2.17, 2.17]}, "guest_off_its_site_Å": 0.01, "largest_move_of_a_host_atom_Å": 0.12, "the_cell's_moment_μB": 0, "highest_filled_orbital": {"eV": -0.09, "percent_on_the_guest": 0}, "lowest_empty_orbital": {"eV": 5.06, "percent_on_the_guest": 1}}, "+1": {"nearest_atoms_Å": {"O": [2.05, 2.07, 2.08, 2.13, 2.14, 2.18]}, "guest_off_its_site_Å": 0.03, "largest_move_of_a_host_atom_Å": 0.17, "the_cell's_moment_μB": 1, "moment_on_the_guest_μB": 0.0, "highest_filled_orbital": {"eV": 4.06, "percent_on_the_guest": 0}, "lowest_empty_orbital": {"eV": 5.07, "percent_on_the_guest": 1}}}}, "DD-RSH-CAM": {"moments_and_shares": "Hirshfeld's and Voronoi's, in our DFT code", "nearest_atoms_of_the_replaced_atom_Å": {"O": [2.08, 2.08, 2.08, 2.25, 2.26, 2.26]}, "by_charge": {"+2": {"nearest_atoms_Å": {"O": [2.06, 2.06, 2.06, 2.14, 2.15, 2.15]}, "guest_off_its_site_Å": 0.0, "largest_move_of_a_host_atom_Å": 0.12, "the_cell's_moment_μB": 0, "highest_filled_orbital": {"eV": -0.08, "percent_on_the_guest": 0}, "lowest_empty_orbital": {"eV": 6.12, "percent_on_the_guest": 0}}, "+1": {"nearest_atoms_Å": {"O": [2.05, 2.06, 2.07, 2.11, 2.12, 2.16]}, "guest_off_its_site_Å": 0.03, "largest_move_of_a_host_atom_Å": 0.18, "the_cell's_moment_μB": 1, "moment_on_the_guest_μB": 0.0, "highest_filled_orbital": {"eV": 3.92, "percent_on_the_guest": 0}, "lowest_empty_orbital": {"eV": 6.21, "percent_on_the_guest": 1}}}}}, "structure": {"host": {"relaxed_in": "r²SCAN", "relaxed_by": "our DFT code", "cell": {"a": 5.138, "c": 13.884}, "sites": [["Li", "6a", 0, 0, 0], ["Nb", "6a", 0, 0, 0.2181], ["O", "18b", 0.0448, 0.3435, 0.2812]], "starting_structure": "a measured one from the Crystallography Open Database"}, "defect_in_r²SCAN": {"supercell_vectors_Å": [[-5.138, -8.899, 0.0], [-10.275, 0.0, 0.0], [-5.138, -2.966, -9.256]], "the_16_nearest_atoms_from_the_guest_by_charge_Å": {"+2": [["O", 1.91, 0.05, -0.73], ["O", -1.01, 1.63, -0.73], ["O", -0.92, -1.68, -0.73], ["O", 0.91, 1.24, 1.52], ["O", 0.62, -1.41, 1.52], ["O", -1.54, 0.16, 1.53], ["Nb", 0.0, 0.0, 3.09], ["Nb", -2.65, 1.57, 0.72], ["Nb", 2.69, 1.51, 0.72], ["Nb", -0.04, -3.08, 0.72], ["O", 1.66, 2.78, -0.69], ["O", 1.57, -2.83, -0.7], ["O", -3.24, 0.05, -0.7], ["O", 0.67, 1.53, -3.0], ["O", 0.99, -1.36, -3.0], ["O", -1.67, -0.2, -3.01]], "+1, not settled": [["O", 1.88, 0.08, -0.75], ["O", -0.95, -1.66, -0.75], ["O", -1.02, 1.63, -0.75], ["O", 0.89, 1.26, 1.5], ["O", 0.58, -1.39, 1.54], ["O", -1.57, 0.18, 1.51], ["Nb", 0.0, -0.01, 3.05], ["Nb", 2.69, 1.51, 0.68], ["Nb", -0.04, -3.1, 0.65], ["Nb", -2.66, 1.59, 0.7], ["O", 1.54, -2.77, -0.69], ["O", 1.63, 2.81, -0.69], ["O", -3.27, 0.06, -0.72], ["O", 0.96, -1.34, -3.02], ["O", 0.66, 1.55, -3.01], ["O", -1.69, -0.18, -3.02]]}}}, "notes": {"on all the methods": ["Charges from +2 to 0 were calculated, in a supercell of 80 atoms whose images lie 10.3 Å apart. There, at one mean-value k-point, away from Γ, VASP relaxed 20 defect structures with PBEsol, and then, with r²SCAN, the best at each charge that the defect held. A relaxation stops, often at its first step in the second functional, once it is predicted to gain under 4 meV more in the first or 8 meV in the second (16 after its first step), and that gain is counted. One that runs out of steps may have up to 50 meV left. The size correction (after Kumagai and Oba) uses a static permittivity of 24 to 40 by axis. Of the structures in PBEsol, 8 began from random distortions, at charges of +2 and +1. Where PBEsol left other forms near the best there, the lowest few were relaxed in r²SCAN too. That stage found no clearly lower state that is counted.", "Only the nearest neighbours are listed, so longer bonds may be left out.", "Every value leaves out spin–orbit coupling, which in r²SCAN narrows the host's gap by 0.04 eV (1%).", "The host was relaxed with its symmetry kept. On a coarser k-mesh that both codes took, VASP's gap with the supercell's PAW files differs from our DFT code's in HSE06 by −0.108 eV (−2.2%), and in DD-RSH-CAM by −0.125 eV (−2.1%). The conduction-band bottom is set by our DFT code's gap, so depths below it from VASP's cells would change by as much against VASP's own.", "DD-RSH-CAM's share of exact exchange comes from the electronic permittivity in r²SCAN, and wasn't made self-consistent. Fitted to the screening in the random-phase approximation on r²SCAN's bands, its inverse range is 1.40 Å⁻¹.", "The search can still miss a lower structure. In 91 settled defects of a random sample, twelve further random starting structures at each charge that they held lowered the least energy at some Fermi level by over 0.1 eV in 11, in r²SCAN's first supercell. The median of those falls was 0.4 eV (17% of the gap), and the largest 1.9 eV. Counting unstable charges too, 27 of 424 states fell by over 0.1 eV. This record's values include no such further random structures.", "To scale any error here, 0.1 eV is 2% of this crystal's gap in HSE06. The tests and other runs of ours that the methods' notes cite mostly used earlier builds of the programs."], "on r²SCAN": ["Aligned by the mean electrostatic potential, HSE06's valence-band top lies 0.71 eV below r²SCAN's, and its conduction-band bottom 0.38 eV above r²SCAN's, whose gap is 3.94 eV with the supercell's settings. Unless it is said below, a deep level stays put while those edges move, so its depth changes by that edge's shift.", "With r²SCAN, VASP also relaxed the states that are stable or nearly so in a larger supercell, of 190 atoms whose images lie 13.7 Å apart, and corrected them likewise. That changed their energies by +0.04 eV at +2, +0.11 eV at +1 and +0.07 eV at +1 with the electron trapped. The results include those changes, while the structures are the first cell's. Any other charge takes the change of the nearest one that was repeated without a trapped carrier. Counting from the valence-band top, the first cell alone gave (+2/+1) at 4.35 eV; (+1/0) not settled. Not all of that is settled.", "It isn't known whether the defect can turn negative.", "At a charge of +2, it has 6 O at 2.05 to 2.17 Å, where Li had 6 O at 2.05 to 2.24 Å. At a charge of +1 the defect has the localised electron. 28% of its orbital is on one Nb, with 55% in all on five more Nb, up to 5.4 Å away. The first Nb's 6 bonds to O, of 1.92 to 2.10 Å, change by between −0.05 and +0.06 Å.", "The following capture's numbers are only for information, and aren't settled, since the energy of one of its two charges isn't. At a charge of +1 the defect can capture a hole from the valence-band top, which frees 4.38 eV. The atoms then move, by 1.4 amu^½ Å in mass-weighted distance, and give 0.69 eV to phonons, so the emission peaks at 3.69 eV. That relaxation includes its change of +0.18 eV from the first supercell to the larger one in r²SCAN. Of the first supercell's 0.51 eV, 0.31 eV is the correction for the cell's size, mostly for the ions' polarisation beyond it. The motion and its forces are only those within the cell. By the forces that set off that motion, the phonons' mean energy is 67 meV, and so the Huang–Rhys factor is 10. That makes the band 0.51 eV wide at half its height in the cold, and 0.55 eV at 300 K. The two states' parabolas cross 4.9 eV up, which is the classical barrier to capture without light. Any error in HSE06's gap passes into these energies.", "Where Sc has a partly filled d or f shell, its levels are less sure, since r²SCAN misplaces such a shell.", "At a charge of +1 the electron is loosely trapped. In our tests such ones came out up to 1.1 eV deeper than in HSE06, so that charge's energy and levels aren't settled. Whether a charge more negative than +1 is stable isn't known, since that turns on an energy that this method can't give.", "These numbers aren't settled, and are only for information. With the Fermi level at the valence-band top, the formation energy came out at −3.02 eV at a charge of +1 and 1.99 eV or less at 0. A bound isn't a run's energy, but that of the next charge with a weakly bound carrier added. A localised carrier's energy is from an orbital of the distorted cell without it, and moves with its band edge from r²SCAN to HSE06. Counted from the valence-band top, the runs put the level (+2/+1) at 4.38 eV.", "O₂ is taken as no richer than at 1000 K and 1 bar, and all else is at 0 K. With the Fermi level less than 3.70 eV above the valence-band top its energy is below zero, so it would form until it had pushed the Fermi level back.", "In such a compound of Nb, HSE06's gap may be too wide as well as too narrow, and the levels' depths err with it. The edges' error also passes into the formation energies of charged states, and of those with a shallow or localised carrier.", "The chemical potentials rest on energies at 0 K in r²SCAN, by our DFT code, of the elements, the host and any competing phases, each relaxed within its symmetry and searched for lower magnetic states in small cells. Those phases were picked from lists of known and predicted crystals by earlier calculations and learned potentials' estimates, so one may have been missed. Unmeasured cells that seem to be only the host with a little of the guest weren't counted.", "The formation energy depends only on the difference between the two chemical potentials, and other pairs may give the same."], "on HSE06": ["Our DFT code then relaxed the perfect cell and three of the defect's structures in HSE06, on the same lattice. The perfect cell's atoms moved by up to 0.06 Å, which gained 0.96 eV, and the defect's structures were given the same moves beforehand. The valence-band top and the gap of 5.13 eV are HSE06's by our DFT code for the crystal's own cell, whose atoms were relaxed likewise, but on a k-mesh and with its symmetry kept. That widened the gap by 0.10 eV.", "At each structure's end our DFT code searched for a lower electronic state, with the net spin free. The atoms were held in that search, so it can miss a state that is lower only once they have moved. For the states that count it found none more than 0.03 eV lower.", "With r²SCAN, VASP also relaxed the states that are stable or nearly so in a larger supercell, of 190 atoms whose images lie 13.7 Å apart, and corrected them likewise. That changed their energies by +0.04 eV at +2 and +0.07 eV at +1. HSE06 wasn't run in that cell, and its energies at those charges are given the same changes. Any other charge takes the change of the nearest one that was repeated without a trapped carrier. Where its own electron is spread and not trapped, that state takes the change of the one without it.", "As the Fermi level rises through the gap, the defect's charge goes from +2 to +1, then 0. (+2/+1) lies 4.52 eV above the valence-band top and 0.61 eV below the conduction-band bottom. (+1/0) isn't settled: at a charge of 0, a further electron may well be held like the one before it, but this method can't show by how much. It isn't known whether the defect can turn negative.", "Counting from the valence-band top, the study from r²SCAN's energies, in HSE06's gap of 5.03 eV on r²SCAN's structure, has (+2/+1) at 4.38 eV; (+1/0) not settled. That study's energy at a charge of +1 isn't plain r²SCAN's, whose self-interaction tends to spread a carrier. The trapped electron's energy is taken from its orbital, as calculated in the same structure without that carrier. Not all of that study's levels are settled.", "At a charge of +2, it has 6 O at 2.06 to 2.17 Å, where Li had 6 O at 2.09 to 2.26 Å. At a charge of +1, with one unpaired electron and 45% of the atoms' spin on one Nb, it has 6 O at 2.05 to 2.18 Å, where Li had 6 O at 2.09 to 2.26 Å.", "The defect's own relaxation in HSE06 gained 0.06 eV at +2 and 0.10 eV at +1. With self-interaction taken out, the study in r²SCAN traps an electron 0.65 eV from the conduction-band bottom, at a charge of +1. Methods can differ by half an eV or more on such a carrier, even on one structure.", "At a charge of +1 the defect can capture a hole from the valence-band top, which frees 4.52 eV. The atoms then move, by 1.6 amu^½ Å in mass-weighted distance, and give 0.54 eV to phonons, so the emission peaks at 3.98 eV. Of that relaxation, 0.19 eV is the correction for the cell's size, mostly for the ions' polarisation beyond it. The motion and its forces are only those within the cell. By the forces that set off that motion, the phonons' mean energy is 78 meV, and so the Huang–Rhys factor is 6.9. That makes the band 0.48 eV wide at half its height in the cold, and 0.51 eV at 300 K. The two states' parabolas cross 7.4 eV up, which is the classical barrier to capture without light. Any error in HSE06's gap passes into these energies. Stiff modes rule the phonons' mean energy, so the Huang–Rhys factor is a lower bound. This hybrid's light, as it's calculated here, wasn't checked against measurement.", "Where Sc has a partly filled d or f shell, its levels are less sure, since its starting structures and spins come from semilocal functionals, and a hybrid too can misplace such a shell.", "In such a compound of Nb, HSE06's gap may be too wide as well as too narrow, and the levels' depths err with it."], "on DD-RSH-CAM": ["Our DFT code then relaxed the perfect cell and three of the defect's structures in DD-RSH-CAM, on the same lattice. The perfect cell's atoms moved by up to 0.08 Å, which gained 1.75 eV, and the defect's structures were given the same moves beforehand. The valence-band top and the gap of 6.19 eV are DD-RSH-CAM's by our DFT code for the crystal's own cell, whose atoms were relaxed likewise, but on a k-mesh and with its symmetry kept. That widened the gap by 0.16 eV. DD-RSH-CAM's share of exact exchange falls from 100% at short range to 20% at long range, which is the inverse of the crystal's electronic permittivity, and is half way between at 0.3 Å. Where a band edge is made of d levels whose shell isn't full, DD-RSH-CAM's gap can be far too wide: by 1 to 3 eV in the monoxides from MnO to NiO (Liu et al., 2020, J. Phys.: Condens. Matter 32, 015502). In our tests it is 0.7 eV too wide in TiO₂, whose shell is empty, and in LiCoO₂, whose cobalt has no moment, it is 6.5 eV where HSE06 gives 4.2.", "At each structure's end our DFT code searched for a lower electronic state, with the net spin free. The atoms were held in that search, so it can miss a state that is lower only once they have moved. For the states that count it found none more than 0.03 eV lower.", "With r²SCAN, VASP also relaxed the states that are stable or nearly so in a larger supercell, of 190 atoms whose images lie 13.7 Å apart, and corrected them likewise. That changed their energies by +0.04 eV at +2 and +0.07 eV at +1. DD-RSH-CAM wasn't run in that cell, and its energies at those charges are given the same changes. Any other charge takes the change of the nearest one that was repeated without a trapped carrier. Where its own electron is spread and not trapped, that state takes the change of the one without it.", "As the Fermi level rises through the gap, the defect's charge goes from +2 to +1, then 0. (+2/+1) lies 5.15 eV above the valence-band top and 1.04 eV below the conduction-band bottom. (+1/0) isn't settled: at a charge of 0, a further electron may well be held like the one before it, but this method can't show by how much. It isn't known whether the defect can turn negative.", "Counting from the valence-band top, the study from r²SCAN's energies, in HSE06's gap of 5.0 eV, has (+2/+1) at 4.38 eV; (+1/0) not settled. That puts (+2/+1) 0.65 eV below HSE06's conduction-band bottom. That study's energy at a charge of +1 isn't plain r²SCAN's, whose self-interaction tends to spread a carrier. The trapped electron's energy is taken from its orbital, as calculated in the same structure without that carrier. Not all of that study's levels are settled.", "At a charge of +2, it has 6 O at 2.06 to 2.15 Å, where Li had 6 O at 2.10 to 2.27 Å. At a charge of +1, with one unpaired electron and 68% of the atoms' spin on one Nb, it has 6 O at 2.05 to 2.16 Å, where Li had 6 O at 2.10 to 2.27 Å.", "The defect's own relaxation in DD-RSH-CAM gained 0.12 eV at +2 and 0.29 eV at +1. With self-interaction taken out, the study in r²SCAN traps an electron 0.65 eV from the conduction-band bottom, at a charge of +1. Methods can differ by half an eV or more on such a carrier, even on one structure.", "At a charge of +1 the defect can capture a hole from the valence-band top, which frees 5.15 eV. The atoms then move, by 1.6 amu^½ Å in mass-weighted distance, and give 0.84 eV to phonons, so the emission peaks at 4.31 eV. Of that relaxation, 0.18 eV is the correction for the cell's size, mostly for the ions' polarisation beyond it. The motion and its forces are only those within the cell. By the forces that set off that motion, the phonons' mean energy is 95 meV, and so the Huang–Rhys factor is 8.9. That makes the band 0.66 eV wide at half its height in the cold, and 0.68 eV at 300 K. The two states' parabolas cross 5.5 eV up, which is the classical barrier to capture without light. Any error in DD-RSH-CAM's gap passes into these energies. Stiff modes rule the phonons' mean energy, so the Huang–Rhys factor is a lower bound. This hybrid's light, as it's calculated here, wasn't checked against measurement.", "Where Sc has a partly filled d or f shell, its levels are less sure, since its starting structures and spins come from semilocal functionals, and a hybrid too can misplace such a shell."]}, "run_times": ["HSE06 single point, with a search for lower states, in our DFT code, 2 runs (80 atoms): 359 to 403 s each on 8 vCPUs (AMD EPYC, Intel Xeon).", "HSE06 relaxation, with a search for lower states, in our DFT code, 4 runs (80 atoms): 281 to 1,244 s each on 8 vCPUs (AMD EPYC, Intel Xeon).", "HSE06 band edges of the host in our DFT code (10 atoms): 14 s on 16 vCPUs (AMD EPYC).", "HSE06 relaxation of the host's own cell in our DFT code (10 atoms): 31 s on 8 vCPUs (AMD EPYC).", "HSE06 band edges of the host in our DFT code (10 atoms): 104 s on 8 vCPUs (Intel Xeon).", "DD-RSH-CAM single point, with a search for lower states, in our DFT code, 2 runs (80 atoms): 384 to 611 s each on 8 vCPUs (AMD EPYC, Intel Xeon).", "DD-RSH-CAM relaxation, with a search for lower states, in our DFT code, 4 runs (80 atoms): 386 to 2,823 s each on 8 vCPUs (AMD EPYC).", "DD-RSH-CAM band edges of the host in our DFT code (10 atoms): 30 s on 16 vCPUs (AMD EPYC).", "DD-RSH-CAM relaxation of the host's own cell in our DFT code (10 atoms): 57 s on 8 vCPUs (AMD EPYC).", "DD-RSH-CAM band edges of the host in our DFT code (10 atoms): 84 s on 8 vCPUs (Intel Xeon).", "HSE06 single point of a reference in our DFT code, 2 runs (1 to 2 atoms): 10 to 34 s each on 8 vCPUs (AMD EPYC).", "r²SCAN single point, with a search for lower states, in our DFT code, 3 runs (80 atoms): 29 to 140 s each on 8 vCPUs (AMD EPYC, Intel Xeon).", "r²SCAN single point of a reference in our DFT code, 2 runs (1 to 2 atoms): 3 to 11 s each on 8 vCPUs (AMD EPYC)."]}